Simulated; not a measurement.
{"formula": "Sr3EuN2I2", "space_group": "P3m1", "property": "band gap", "method": {"name": "HSE06, without phonons or spin–orbit coupling", "program": "our DFT code", "known_error": "In our tests on three rock-salt chalcogenides of divalent europium, HSE06's gap was 1 to 1.5 eV narrower than the measured one, and we have no test on its other compounds."}, "notes": ["The least direct gap is taken within one spin.", "With divalent europium this gap depends on the code: VASP's is usually about 0.3 eV narrower than our DFT code's.", "Spin–orbit coupling, which is left out, may narrow this gap.", "In our tests on 207 iodides, it took 0.2 eV off the gap in the median, and up to 0.5.", "HSE06's band edges were sought on its k-mesh, at points where the ground state's bands lie at or near their edges, and where its own levels pointed to a narrower gap. So a place that symmetry doesn't fix is usually taken from those bands, and is only rough.", "HSE06 with spin–orbit coupling isn't set up here for magnets.", "Coordinates of k are in the reciprocal axes of the conventional cell.", "The remaining notes are on the crystal's structure and ground state.", "r²SCAN can make the volume of a compound of divalent Eu 5% too small.", "r²SCAN puts europium's filled 4f states too high, so the real gap may be much wider than r²SCAN's.", "The ground state's two gaps alone don't show whether spin–orbit coupling has inverted the bands.", "r²SCAN+rVV10 can choose the wrong magnetic order, or give one to a crystal that really has none."], "caution": "The crystal's structure or ground state is in some doubt; see the notes after the results.", "structure": {"cell": {"a": 3.959, "c": 15.343}, "sites": [["Sr", "1a", 0, 0, 0], ["Sr", "1a", 0, 0, 0.3322], ["Sr", "1b", "1/3", "2/3", 0.504], ["Eu", "1b", "1/3", "2/3", 0.8307], ["N", "1c", "2/3", "1/3", 0.4171], ["N", "1c", "2/3", "1/3", 0.9115], ["I", "1a", 0, 0, 0.6697], ["I", "1b", "1/3", "2/3", 0.1645]], "relaxed_in": "r²SCAN+rVV10", "starting_structure": "a calculated one from the Open Quantum Materials Database"}, "values": {"band_gap_eV": 1.56, "gap_type": "indirect", "valence_top_at": "near k = (0.23, 0.23, 0.5)", "conduction_bottom_at": "M", "least_direct_gap_eV": 1.62, "least_direct_gap_at": "M", "band_gap_with_spin_orbit_eV": null}, "ground_state": {"method": "r²SCAN+rVV10", "program": "our DFT code", "energy_above_hull_meV_per_atom": 12, "band_gap_eV": 0.2, "band_gap_with_spin_orbit_eV": 0.05, "magnetic_order": "ferromagnetic", "kind_of_order_is_decided_in_this_method": false}, "notes_on_the_results": {"notes": ["Both edges belong to the majority spin.", "The remaining notes are on the crystal's structure and ground state.", "The magnetic order is undecided, since the lowest states are too close to rank with confidence."]}, "run_times": {"this_property": ["Our DFT code, HSE06 single point with band energies (8 atoms, 36 k-points, bands at 5 k-points, spin-polarised): 2.5 min on 16 vCPUs (Intel Xeon)."]}}